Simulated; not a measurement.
{"formula": "SrRu1.5Sb0.5O6", "space_group": "P-31m", "property": "random alloy", "of": {"alloy": "Sr(Ru1-xSbx)2O6", "x": 0.25}, "method": {"name": "r²SCAN on a special quasirandom cell of 72 atoms, at 0 K and without the entropy of mixing; the gap is HSE06's without spin–orbit coupling, from that cell's highest filled level to its lowest empty one", "program": "The DFT code, and icet 4.0 for the arrangement", "known_error": "In our one test on a magnet of a 4d or 5d metal HSE06's gap was about 2 eV wider than the measured one, and in 44 magnetic insulators of 3d metals it missed by 0.7 eV on average."}, "notes": ["The gap is that of one small arrangement, whose outermost levels may lie on a few atoms, so it can differ in a larger cell.", "In our tests two codes' mixing energies differed by up to 1.3 meV per atom, which here would be 0.03 eV in the interaction parameter.", "Without a U, r²SCAN's gap in a compound with moments on an open d shell can be several times too narrow, or missing.", "r²SCAN can choose the wrong magnetic order for an end member, or give one to a crystal that really has none.", "Spin–orbit coupling is left out, though it is strong on Ru, and can change or remove the moments, and with them the order and any gap.", "The cell holds only 4 Sb atoms, so it is a rough stand-in for a random alloy.", "The distances are means over each shared site's 6 nearest atoms.", "The formation energy is relative to fcc Sr (ferromagnetic in r²SCAN, unlike the real metal; the moments lower that metal by about 8 meV per Sr atom), hcp Ru, rhombohedral Sb and O₂ molecules."], "structure": {"cell": {"a": 5.232, "c": 5.306}, "sites": [["Sr", "1a", 0, 0, 0], [{"Ru": 0.75, "Sb": 0.25}, "2d", "1/3", "2/3", 0.5], ["O", "6k", 0.3779, 0, 0.2987]], "relaxed_in": "r²SCAN", "starting_structure": "one between the relaxed SrRu2O6 and SrSb2O6, both begun in the structure of SrRu2O6, which is a calculated one from the Materials Project"}, "values": {"band_gap_eV": 2.27, "mixing_energy_meV_per_atom": 7.2, "interaction_parameter_eV_per_shared_site": 0.173, "formation_energy_eV_per_atom": -1.762, "net_spin_moment_μB_per_atom": 0.0, "mean_sizes_of_spin_moments_in_atomic_spheres_μB": {"Ru": 1.43}, "density_g_per_cm3": 5.23, "volume_Å3_per_atom": 13.98, "volume_above_vegards_law_percent": 0.2, "mean_nearest_neighbour_distances_Å": {"Ru–O": 1.95, "Sb–O": 1.99}}, "ground_state": {"method": "r²SCAN", "program": "dft", "energy_above_hull_meV_per_atom": 7}, "notes_on_the_results": {"notes": ["The cell's spins were started in the antiferromagnetic order that was found for SrRu2O6. No other start was tried, so a lower state may exist, and a real alloy's spins may be disordered. The mixing energy is taken from each end member's own lowest state, which for SrSb2O6 has no moments.", "The search for the arrangement kept half of the Sb atoms on the sites of each direction of spin, as a random alloy has them on average.", "The structure is the supercell's average, in SrRu2O6's symmetry, and the atoms lie up to 0.06 Å from its sites. A learned potential took the relaxation's first steps, and DFT finished it."]}, "run_times": {"this_property": ["r²SCAN single point, 12 runs: from 5 s (9 atoms, 81 k-points, spin-polarised) to 39 s (18 atoms, 96 k-points, spin-polarised, light settings) on 4 vCPUs, summing to 2.5 min.", "r²SCAN single point, 3 runs (spin-polarised): from 8 s (18 atoms, 96 k-points, light settings) to 3.9 min (72 atoms, 48 k-points) on 16 vCPUs, summing to 4.2 min.", "r²SCAN relaxation, 2 runs (spin-polarised): 9 s (9 atoms, 392 k-points, 7 steps) and 6.9 min (72 atoms, 18 k-points, 6 steps) on 16 vCPUs.", "r²SCAN relaxation, 3 runs: from 13 s (9 atoms, 392 k-points, 6 steps) to 27 s (18 atoms, 48 k-points, spin-polarised, 6 steps) on 4 vCPUs (Intel Xeon), summing to 59 s.", "r²SCAN single point with band energies, 3 runs (18 atoms, 196 k-points, spin-polarised): from 30 s (bands at 16 k-points) to 36 s (bands at 36 k-points) on 4 vCPUs (Intel Xeon), summing to 97 s.", "r²SCAN single point with band energies, 3 runs (72 atoms, 48 k-points, spin-polarised): from 8.1 min (bands at 42 k-points) to 16 min (bands at 37 k-points) on 16 vCPUs (Intel Xeon), summing to 41 min.", "The learned potential PET-MAD, first guess at the structure, which DFT may not use (9 atoms): 13 s on 4 vCPUs (AMD EPYC).", "r²SCAN single point, 2 runs (9 atoms): 7 s (7×7×7 k-mesh) and 8 s (81 k-points, spin-polarised) on 4 vCPUs (AMD EPYC).", "r²SCAN relaxation (9 atoms, 81 k-points, 6 steps): 11 s on 4 vCPUs (AMD EPYC).", "r²SCAN single point with band energies, 3 runs (9 atoms, 81 k-points): from 6 s (bands at 21 k-points) to 10 s (bands at 66 k-points) on 4 vCPUs (AMD EPYC), summing to 23 s.", "The learned potential PET-OMat, relaxations of the shaken end members, with the choice of their supercell (72 atoms): 52 s on 4 vCPUs (AMD EPYC).", "icet and the learned potential PET-OMat, search for a special quasirandom structure, and its relaxation to start DFT from, 2 runs (72 atoms): 52 to 55 s each on 4 vCPUs (AMD EPYC).", "HSE06 single point with band energies (72 atoms, 8 k-points, bands at 2 k-points, spin-polarised): 6.0 min on 32 vCPUs (Intel Xeon).", "Together these used 18 vCPU-hours.", "Its runs, timed or not, include those on its pure end members."]}}